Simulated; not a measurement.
{"formula": "Hf4Ti2C3S3", "space_group": "C2/c", "property": "relaxed structure and formation energy", "method": {"name": "r²SCAN", "program": "dft", "known_error": "On compounds other than oxides and halides in our tests, it missed measured formation enthalpies by 0.06 eV per atom and volumes by 1.6% on average. Its competing phases and elements may have used any of our builds. Put on one zero, their energies agreed within 0.13 meV per atom in nine of ten, but about one magnetic run in fifty ended in another state."}, "notes": ["A learned potential took the relaxation's first steps, and DFT finished it. No distortion of lower symmetry was looked for, except any that an order of spins or orbitals brings, so the crystal may be unstable against one.", "The values with spin–orbit coupling rest on a further run, with no atom moved. All the others leave it out.", "The hull is built from a list of measured and predicted phases of these elements, in the same method. Most of those were relaxed by a learned potential and then loosely by DFT, which in a few left the potential's cell as it was.", "In our tests the cohesive energies of 22 transition metals missed by 0.4 eV per atom on average, and a compound carries its elements' errors in proportion.", "The states at the Fermi level are averaged over about 0.1 eV.", "A label such as Hf1 counts that element's sites, in the structure's order.", "Our list of phases has no other structure of this formula, so none was compared."], "values": {"formation_energy_eV_per_atom": -1.454, "energy_above_hull_meV_per_atom": 14, "cohesive_energy_eV_per_atom": 7.0, "band_gap_eV": 0.0, "states_at_fermi_level_per_eV_per_atom": 0.19, "unenhanced_sommerfeld_coefficient_mJ_per_K2_per_mol_of_atoms": 0.45, "density_g_per_cm3": 9.22, "volume_Å3_per_atom": 14.14, "magnetic_order": "none", "formation_energy_with_spin_orbit_eV_per_atom": -1.452, "band_gap_with_spin_orbit_eV": 0.0, "states_at_fermi_level_with_spin_orbit_per_eV_per_atom": 0.19, "dimensions_of_bonding": 3, "is_polar": false, "nearest_neighbours_Å": {"Ti–C": 2.2, "Hf–C": 2.26, "Ti–S": 2.6}, "neighbours": {"Hf1 and Hf2": "3 C at 2.26 to 2.29 Å, 3 S at 2.62 to 2.63 Å, 4 Ti at 3.00 to 3.34 Å and 6 Hf at 3.07 to 3.51 Å [HfC₃S₃ octahedron, angles 80 to 95°]", "Ti": "3 C (2 at 2.20 and 1 at 2.23 Å), 3 S (1 at 2.60 and 2 at 2.61 Å), 1 Ti at 2.93 Å and 8 Hf at 3.00 to 3.34 Å [TiC₃S₃ octahedron, angles 76 to 97°]", "C1": "2 Ti at 2.23 Å and 4 Hf at 2.26 Å", "C2": "2 Ti at 2.20 Å and 4 Hf (2 at 2.26 and 2 at 2.29 Å)", "S1 and S2": "2 Ti at 2.60 to 2.61 Å and 4 Hf at 2.62 to 2.63 Å"}, "lowest_mixture_of_other_formulas": [{"formula": "Hf2CS", "space_group": "P6_3/mmc", "share_of_atoms": 0.667, "formation_energy_eV_per_atom": -1.489, "structure_is_from": "the Materials Project"}, {"formula": "Ti2CS", "space_group": "P6_3/mmc", "share_of_atoms": 0.333, "formation_energy_eV_per_atom": -1.427, "structure_is_from": "the Materials Project"}], "energy_above_that_mixture_meV_per_atom": 14}, "structure": {"cell": {"a": 9.984, "b": 5.765, "c": 12.249, "beta": 105.75}, "sites": [["Hf", "8f", 0.117, 0.0839, 0.1014], ["Hf", "8f", 0.2166, 0.0826, 0.3987], ["Ti", "8f", 0.0512, 0.4173, 0.9057], ["C", "4c", 0.25, 0.25, 0], ["C", "8f", 0.082, 0.254, 0.5], ["S", "4e", 0, 0.9045, 0.25], ["S", "8f", 0.1605, 0.4225, 0.2497]], "relaxed_in": "r²SCAN", "before_relaxation": {"source": "a calculated one from the Open Quantum Materials Database", "space_group": "C2/c", "cell": {"a": 9.969, "b": 5.752, "c": 12.304, "beta": 105.61}, "sites": [["Hf", "8f", 0.1172, 0.0843, 0.1019], ["Hf", "8f", 0.2163, 0.0831, 0.3982], ["Ti", "8f", 0.0514, 0.4168, 0.9057], ["C", "4c", 0.25, 0.25, 0], ["C", "8f", 0.0822, 0.2534, 0.5], ["S", "4e", 0, 0.9041, 0.25], ["S", "8f", 0.1601, 0.4237, 0.2497]]}}, "notes_on_the_results": {"notes": ["Through its 3 C and 3 S, each Hf shares a face with 1 Hf, edges with 5 Hf and 4 Ti, and corners with 5 Hf (Hf–C/S–Hf 134 to 180°) and 4 Ti. Through its 3 C and 3 S, Ti shares a face with 1 Ti, edges with 8 Hf and 1 Ti, and corners with 8 Hf and 1 Ti (Ti–C–Ti 180°).", "The formation energy is relative to hcp Hf, ω-Ti (lower in r²SCAN than its usual form), graphite and orthorhombic S₈.", "No lower state came from starting with parallel spins."]}, "run_times": {"relaxation_and_ground_state": ["The learned potential PET-MAD, first guess at the structure, which DFT may not use (24 atoms): 19 s on 4 vCPUs (AMD EPYC).", "r²SCAN single point, 5 runs (24 atoms): from 9 s (96 k-points, light settings) to 51 s (288 k-points) on 16 vCPUs, summing to 1.9 min.", "r²SCAN relaxation (24 atoms, 120 k-points, 6 steps): 36 s on 16 vCPUs (Intel Xeon).", "r²SCAN single point with band energies (24 atoms, 144 k-points, bands at 219 k-points): 37 s on 16 vCPUs (AMD EPYC).", "r²SCAN single point with density of states (24 atoms, 64 k-points, 512-point k-mesh for the density of states): 35 s on 16 vCPUs (Intel Xeon).", "r²SCAN+SOC single point with density of states (24 atoms, 64 k-points, 512-point k-mesh for the density of states): 1.9 min on 16 vCPUs (Intel Xeon).", "Together these used 90 vCPU-minutes."]}}